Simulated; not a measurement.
{"reaction": "TiCp2Me2 + HF → TiCp2MeF + CH4", "what": "Exchange of Me in bis(cyclopentadienyl)dimethyltitanium with HF, in the gas", "ligands": {"Cp": "cyclopentadienyl", "Me": "methyl"}, "about": "Each species is calculated as one uncharged molecule in vacuum, in its lowest form found, whatever its form in a real solid, liquid or vapour. Molecules are chosen to fill series, and some have never been made.", "series": ["Exchange of Me in MCp2Me2 with HF, in the gas", "Exchange of Me in TiCp2Me2 with a co-reactant, in the gas"], "method": {"program": "The DFT code, in Gaussian basis sets, with all electrons and scalar relativity (X2C).", "structures": "Shapes, conformers and spins were searched with the learned potential OrbMol-v2. The lowest few of each spin were then relaxed in PBE0-D3(BJ), which also gave the harmonic vibrations. That used x2c-TZVPPall on C and H, and the energies' basis on other atoms.", "energies": "Single points on those structures, each with a search for lower electronic states, in x2c-TZVPPall (quadruple zeta from K on) with added diffuse functions, and with no counterpoise correction. Open shells are unrestricted, and so is a singlet where that lowers it. Each species has the spin that is lowest in ωB97M-V, which is the main method. ωB97M(2) is a double hybrid.", "CCSD(T)": "On restricted Hartree–Fock orbitals, in x2c-TZVPPall, plus MP2's change on going to x2c-QZVPPall with added diffuse functions. Hf to Hg instead have cc-pwCVTZ-PP and cc-pwCVQZ-PP, with core potentials. The valence is correlated, with any shells just under it, and the rest is frozen. It isn't extrapolated to a complete basis.", "thermal_terms": "An ideal gas at 1 bar, of rigid rotors with PBE0-D3(BJ)'s unscaled harmonic vibrations. The entropy of modes under about 100 cm⁻¹ is damped by Grimme's formula. Only one conformer counts, so entropies and free energies of floppy molecules are rough. All the methods share these terms, and the spin–orbit shift.", "charges_and_bond_orders": "Intrinsic charges and spin populations come from the DFT code's own form of intrinsic atomic orbitals, and bond orders are Wiberg–Mayer indices in similar orbitals.", "spin_orbit_coupling": "Only degenerate radicals' first-order lowering is counted, from their PBE0 orbitals, or for a free atom from the DFT code's built-in PBE atom."}, "check_against_measurements": "This reaction counts as unchecked, as the check had too few cases like it. On 30 measured exchange enthalpies (nearly all the mean, per ligand, of replacing all of a centre's halides, methyls or hydrides with HF or water), ωB97M-V is off by a mean of 5 kJ/mol (11%), and passes the marks that were set beforehand.", "check_of_the_search": "Of 139 random reactions that were searched again, with 2.5 times the effort and other random starts, 0 of 263 species and 2 of 32 saddles came out over 4 kJ/mol lower. The largest fall in a barrier was 41 kJ/mol (13%). The reaction enthalpies moved by a mean of 0.1 kJ/mol (0.04%). That leaves out 1 whose repeat hadn't ended.", "products_less_reactants": {"enthalpy_at_298_K_kJ_per_mol": {"ωB97M-V": -192.7, "PBE0-D3(BJ)": -190.7, "r²SCAN-D4": -210.2, "ωB97M(2)": -194.8, "CCSD(T)": -187.6}, "agreement": "The 5 values agree on its sign. They span 23 kJ/mol, or 12% of ωB97M-V's.", "its_parts_kJ_per_mol": {"ωB97M-V electronic energy": -197.5, "spin–orbit shift": 0.0, "PBE0-D3(BJ) zero-point energy": 6.2, "heating to 298 K": -1.4}, "PBE0-D3(BJ)_entropy_at_298_K_J_per_mol_K": 4, "ωB97M-V_Gibbs_energy_at_1_bar_kJ_per_mol": {"298 K": -194, "500 K": -194, "700 K": -193}, "D3(BJ)_dispersion's_part_of_PBE0's_value_kJ_per_mol": 9.9}, "barrier": {"path": "One step, in the reactant's spin, in which one molecule of the co-reactant binds to the centre, and passes a hydrogen to the leaving ligand's donor atom. No other mechanism was searched, and one may be faster. Any complex of the two reactants isn't calculated here. Where a Lewis acid meets a base such as NH3 or H2O, the barrier from their complex can be higher by 100 kJ/mol or more.", "search": "It's the lowest found in 32 tries with the learned potential OrbMol-v2, refined in PBE0-D3(BJ). It was followed downhill to both sides in PBE0-D3(BJ) too.", "check_against_measurements": "This kind of step is unchecked, as the check had no such case. A check on 9 measured activation energies (of β-hydride elimination from alkyls of B, Al and Ga, and of the decay of SiH4, Si2H6 and GeH4) missed its marks, as only 5 gave a saddle in PBE0. With ωB97M-V added for such saddles, 9 of the same cases give one, and ωB97M-V is off by a mean of 10 kJ/mol (6.3%), and most on Si2H6, whose saddle lies under its products. Its changes between like molecules are 83% off, and too few are clear for a verdict.", "from_the_separate_reactants_to_the_saddle_without_tunnelling": {"enthalpy_at_298_K_kJ_per_mol": {"ωB97M-V": 32.7, "PBE0-D3(BJ)": 26.6, "r²SCAN-D4": 12.1, "ωB97M(2)": 27.3, "CCSD(T)": 32.5}, "agreement": "The 5 values agree on its sign. They span 21 kJ/mol, or 63% of ωB97M-V's.", "its_parts_kJ_per_mol": {"ωB97M-V electronic energy": 35.4, "spin–orbit shift": 0.0, "PBE0-D3(BJ) zero-point energy": 3.3, "heating to 298 K": -6.0}, "PBE0-D3(BJ)_entropy_at_298_K_J_per_mol_K": -146, "ωB97M-V_Gibbs_energy_at_1_bar_kJ_per_mol": {"298 K": 76, "500 K": 106, "700 K": 137}, "D3(BJ)_dispersion's_part_of_PBE0's_value_kJ_per_mol": -8.7}, "saddle_in_PBE0-D3(BJ)": {"imaginary_wavenumber_cm⁻¹": 514, "breaking": [{"bond": "F–H", "length_Å": 1.098, "order": 0.41}, {"bond": "Ti–C", "length_Å": 2.387, "order": 0.41}], "forming": [{"bond": "C–H", "length_Å": 1.425, "order": 0.38}, {"bond": "Ti–F", "length_Å": 2.48, "order": 0.16}], "moving_hydrogen's_intrinsic_charge_e": 0.35, "centre's_intrinsic_charge_e": 1.27, "atoms_Å": "Ti 0.000 0.000 0.000; C 1.967 -1.333 0.359; C 1.037 -2.061 -0.409; C -0.083 -2.327 0.412; C 0.140 -1.726 1.660; C 1.410 -1.111 1.624; H 2.904 -0.943 0.000; H 1.166 -2.357 -1.437; H -0.962 -2.885 0.133; H -0.540 -1.727 2.495; H 1.854 -0.535 2.420; C -2.263 -0.291 -0.660; C -1.483 -0.844 -1.697; C -0.731 0.184 -2.273; C -1.057 1.390 -1.609; C -2.022 1.096 -0.632; H -2.932 -0.830 -0.007; H -1.444 -1.883 -1.979; H 0.012 0.075 -3.044; H -0.632 2.358 -1.817; H -2.484 1.800 0.038; C -0.883 0.813 1.836; H -0.188 0.730 2.672; H -1.130 1.866 1.708; H -1.800 0.279 2.099; C 1.295 1.956 0.442; H 0.502 2.699 0.443; H 1.562 1.709 1.467; H 2.178 2.460 0.023; F 1.825 0.552 -1.586; H 1.608 1.177 -0.709"}}, "rates": {"method": "Transition-state theory for this one path, with no tunnelling or recrossing, for a free precursor molecule in 100 Pa of the co-reactant. It's capped where the step or its reverse would outrun the collisions of hard spheres 5 Å across. Where the two bind by over about 90 kJ/mol, most of the precursor can be held as their complex, and reacts more slowly than this. It's the forward rate alone, in the high-pressure limit, so a small molecule at a reactor's pressure can be far slower, and a surface far faster. The rates aren't checked against measurements, and an error of 10 kJ/mol changes one 8-fold at 300 °C. The methods share their entropies, whose error can be tenfold too, and isn't in the spread.", "200 °C": {"log10_of_the_rate_per_s": {"ωB97M-V": -1.3, "PBE0-D3(BJ)": -0.6, "r²SCAN-D4": 1.0, "ωB97M(2)": -0.7, "CCSD(T)": -1.3}, "spread_across_methods_in_powers_of_ten": 2.3, "in_ωB97M-V": {"set_by": "the saddle", "ΔH_kJ_per_mol": 31, "log10_of_the_prefactor_of_exp(−ΔH/RT)_per_s": 2.1}}, "300 °C": {"log10_of_the_rate_per_s": {"ωB97M-V": -0.6, "PBE0-D3(BJ)": -0.1, "r²SCAN-D4": 1.3, "ωB97M(2)": -0.1, "CCSD(T)": -0.6}, "spread_across_methods_in_powers_of_ten": 1.9, "in_ωB97M-V": {"set_by": "the saddle", "ΔH_kJ_per_mol": 31, "log10_of_the_prefactor_of_exp(−ΔH/RT)_per_s": 2.2}}, "400 °C": {"log10_of_the_rate_per_s": {"ωB97M-V": -0.1, "PBE0-D3(BJ)": 0.3, "r²SCAN-D4": 1.5, "ωB97M(2)": 0.3, "CCSD(T)": -0.1}, "spread_across_methods_in_powers_of_ten": 1.6, "in_ωB97M-V": {"set_by": "the saddle", "ΔH_kJ_per_mol": 31, "log10_of_the_prefactor_of_exp(−ΔH/RT)_per_s": 2.2}}}, "species": [{"species": "TiCp2Me2", "name": "bis(cyclopentadienyl)dimethyltitanium", "formula": "C12H16Ti", "spin": "singlet", "starts_relaxed": {"by the learned potential": 32, "by DFT, until clearly higher": 1}, "in_PBE0-D3(BJ)": {"bonds_to_the_centre": [{"ligand": "Cp", "count": 2, "binds": "by 5 of its 5 possible donor atoms", "distances_Å": {"Ti–C": [2.365, 2.377, 2.396, 2.401, 2.41]}, "sum_of_those_bonds'_orders": 1.2, "ligand's_intrinsic_charge_e": -0.28}, {"ligand": "Me", "count": 2, "distances_Å": {"Ti–C": 2.148}, "bond_order": 0.8, "relaxed_force_constant_N_per_m": 155, "ligand's_intrinsic_charge_e": -0.35}], "angles_degrees": {"C–Ti–C": [92], "C–Ti–Cp": [105, 106], "Cp–Ti–Cp": [135]}, "centre's_charge_e": {"intrinsic": 1.25, "Bader": 1.82}, "dipole_moment_D": 1.71, "highest_filled_level_eV": -6.64, "orbital_gap_eV": 5.25, "zero_point_energy_kJ_per_mol": 635.1, "entropy_at_298_K_J_per_mol_K": 463, "strongest_harmonic_infrared_bands_[cm⁻¹,km/mol]": [[836, 298], [1048, 38], [3027, 48], [3111, 31], [3129, 55]], "atoms_Å": "Ti 0.000 0.000 0.000; C 2.167 -1.033 0.050; C 1.310 -1.856 -0.700; C 0.302 -2.339 0.166; C 0.554 -1.825 1.451; C 1.698 -1.013 1.378; H 3.016 -0.487 -0.329; H 1.402 -2.078 -1.750; H -0.505 -3.001 -0.103; H -0.042 -2.000 2.331; H 2.116 -0.437 2.187; C -2.225 0.127 -0.894; C -1.474 -0.725 -1.720; C -0.451 0.043 -2.321; C -0.589 1.371 -1.875; C -1.677 1.420 -0.989; H -3.057 -0.163 -0.271; H -1.644 -1.779 -1.867; H 0.293 -0.317 -3.014; H 0.046 2.199 -2.144; H -2.006 2.288 -0.441; C -1.099 0.434 1.794; H -0.414 0.478 2.644; H -1.600 1.400 1.703; H -1.861 -0.319 2.014; C 1.241 1.737 0.239; H 0.617 2.633 0.272; H 1.805 1.672 1.171; H 1.959 1.858 -0.578"}}, {"species": "HF", "name": "hydrogen fluoride", "formula": "HF", "smiles": "F", "spin": "singlet"}, {"species": "TiCp2MeF", "name": "bis(cyclopentadienyl)fluoro(methyl)titanium", "formula": "C11H13FTi", "spin": "singlet", "starts_relaxed": {"by the learned potential": 32, "by DFT, until clearly higher": 1}, "in_PBE0-D3(BJ)": {"bonds_to_the_centre": [{"ligand": "Cp", "count": 1, "binds": "by 5 of its 5 possible donor atoms", "distances_Å": {"Ti–C": [2.368, 2.387, 2.4, 2.411, 2.412]}, "sum_of_those_bonds'_orders": 1.21, "ligand's_intrinsic_charge_e": -0.26}, {"ligand": "Cp", "count": 1, "binds": "by 5 of its 5 possible donor atoms", "distances_Å": {"Ti–C": [2.387, 2.393, 2.393, 2.393, 2.397]}, "sum_of_those_bonds'_orders": 1.22, "ligand's_intrinsic_charge_e": -0.26}, {"ligand": "Me", "count": 1, "distances_Å": {"Ti–C": 2.152}, "bond_order": 0.82, "relaxed_force_constant_N_per_m": 153, "ligand's_intrinsic_charge_e": -0.32}, {"ligand": "F", "count": 1, "distances_Å": {"Ti–F": 1.813}, "bond_order": 0.77, "relaxed_force_constant_N_per_m": 311, "ligand's_intrinsic_charge_e": -0.52}], "angles_degrees": {"C–Ti–Cp": [104], "C–Ti–F": [94], "Cp–Ti–Cp": [133], "Cp–Ti–F": [107]}, "centre's_charge_e": {"intrinsic": 1.35, "Bader": 1.94}, "dipole_moment_D": 2.43, "highest_filled_level_eV": -6.61, "orbital_gap_eV": 5.22, "zero_point_energy_kJ_per_mol": 548.6, "entropy_at_298_K_J_per_mol_K": 454, "strongest_harmonic_infrared_bands_[cm⁻¹,km/mol]": [[420, 44], [600, 36], [664, 69], [834, 287], [3135, 41]], "atoms_Å": "Ti 0.000 0.000 0.000; C -1.803 -1.407 -0.728; C -0.644 -1.827 -1.394; C -0.214 -0.767 -2.230; C -1.142 0.284 -2.105; C -2.108 -0.097 -1.168; H -2.360 -1.975 -0.001; H -0.156 -2.781 -1.280; H 0.650 -0.773 -2.875; H -1.062 1.254 -2.568; H -2.914 0.521 -0.805; C 1.425 -0.722 1.787; C 1.920 0.513 1.333; C 2.362 0.345 0.008; C 2.146 -0.997 -0.356; C 1.558 -1.657 0.743; H 1.010 -0.919 2.761; H 1.891 1.446 1.873; H 2.746 1.123 -0.634; H 2.380 -1.440 -1.310; H 1.261 -2.693 0.781; C -1.265 -0.100 1.738; H -0.837 0.561 2.495; H -1.376 -1.097 2.169; H -2.254 0.274 1.473; F -0.071 1.808 -0.119"}}, {"species": "CH4", "name": "methane", "formula": "CH4", "smiles": "C", "spin": "singlet"}], "run_times": ["search over shapes, conformers and spins, with the learned potential OrbMol-v2, 4 runs (2 to 29 atoms): 10 to 283 s each on 4 vCPUs (AMD EPYC).", "PBE0-D3(BJ) relaxations and vibrations, in the DFT code, 2 runs (26 to 29 atoms): 132 to 244 s each on 16 vCPUs (AMD EPYC).", "single points in four functionals, with PBE0's charges and bond orders, in the DFT code, 3 runs (26 to 31 atoms): 183 to 372 s each on 16 vCPUs (AMD EPYC).", "PBE0-D3(BJ) relaxations and vibrations, in the DFT code, 2 runs (2 to 5 atoms): 4 to 7 s each on 4 vCPUs (AMD EPYC).", "single points in four functionals, with PBE0's charges and bond orders, in the DFT code, 2 runs (2 to 5 atoms): 9 to 14 s each on 4 vCPUs (AMD EPYC).", "CCSD(T) in a triple-zeta basis, and MP2 in a quadruple-zeta one, in the DFT code, 2 runs (29 to 31 atoms): 60 to 94 s each on one H200.", "CCSD(T) in a triple-zeta basis, and MP2 in a quadruple-zeta one, in the DFT code, 2 runs (2 to 5 atoms): 3 to 5 s each on 4 vCPUs (AMD EPYC).", "CCSD(T) in a triple-zeta basis, and MP2 in a quadruple-zeta one, in the DFT code (26 atoms): 57 s on one H100.", "search for the saddle point, with the learned potential OrbMol-v2 (31 atoms): 1,255 s on 4 vCPUs (AMD EPYC).", "PBE0-D3(BJ) saddle search and vibrations, in the DFT code (31 atoms): 899 s on 16 vCPUs (AMD EPYC)."]}